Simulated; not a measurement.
{"formula": "ErAuSn", "space_group": "F-43m", "property": "surface energy and band edges", "of": {"face": "(1 1 1)", "terminations": ["Sn, with Au at 0.96 Å beneath it as cut", "Er, with Au at 0.96 Å beneath it as cut"]}, "method": {"name": "r²SCAN on a slab", "program": "our DFT code"}, "notes": ["The cut breaks 15.7 Er–Sn (3.32 Å), 5.2 Au–Sn (2.87 Å) and 5.2 Er–Au (2.87 Å) bonds per nm², for the two new faces together.", "The slab's two sides differ, so its energy and stress are their means, and any pair of numbers is in the order of the terminations.", "The slab is bare and stoichiometric. A learned potential (PET-OMat) chose its cut.", "The values leave out spin–orbit coupling.", "The remaining notes are on the crystal's structure and ground state.", "Er is calculated as trivalent, with its 4f electrons held in the core, so their moment and levels are left out. Its PAW file is pslibrary's, regenerated with an added f projector that was set by agreement with VASP.", "In an intermetallic compound, boride, carbide or silicide of a transition metal, the gap in r²SCAN can be too wide as well as too narrow.", "With spin–orbit coupling a gap in r²SCAN is usually too narrow, so it needn't be nearer the real one than the gap without.", "The ground state's values with spin–orbit coupling are our DFT code's without it, plus the changes that VASP finds in r²SCAN, since our DFT code can't add it with our PAW files that hold 4f electrons in the core."], "caution": "Some of these results are doubtful; see the notes after them.", "values": {"mean_surface_energy_J_per_m2": null, "ionisation_energy_eV": null, "electron_affinity_eV": null}, "structure": {"cell": {"a": 6.639}, "sites": [["Er", "4a", 0, 0, 0], ["Au", "4c", 0.25, 0.25, 0.25], ["Sn", "4b", 0.5, 0.5, 0.5]], "relaxed_in": "r²SCAN", "starting_structure": "a measured one from the Crystallography Open Database", "slab": {"atoms": 18, "thickness_A": 23.0, "surface_cell": {"a": 4.69, "b": 4.69, "gamma": 120.0}}}, "ground_state": {"method": "r²SCAN", "program": "our DFT code", "energy_above_hull_meV_per_atom": 0, "magnetic_order_without_4f_moments": "none"}, "notes_on_the_results": {"notes": ["As cut, the slab seems to have an electric field inside, from a polar cut or from charge that passes between its sides, and it wasn't relaxed. Another termination of this face needn't have one. Such a field tilts a slab's levels, and makes its energy depend on its thickness. So its figures are unreliable, and none is given as a value."], "on_the_method": {"known_error": "None applies, since it gives no value."}}, "run_times": {"this_property": ["The learned potential PET-OMat, first guess at the structure, which DFT may not use (3 atoms): 8 s on 4 vCPUs (AMD EPYC).", "The learned potential PET-OMat, screening and relaxations of candidate slabs, 4 runs (at most 128 atoms): from 27 s (1 face) to 1.7 min (8 faces) on 16 vCPUs (AMD EPYC), summing to 3.8 min.", "Our DFT code, r²SCAN single point, 13 runs: from 10 s (3 atoms, 324 k-points) to 94 s (3 atoms, 3,024 k-points) on 4 vCPUs (AMD EPYC), summing to 8.7 min.", "Our DFT code, r²SCAN single point, 14 runs: from 27 s (30 atoms, 25 k-points, cell with vacuum) to 7.8 min (66 atoms, 48 k-points, cell with vacuum) on 16 vCPUs (AMD EPYC), summing to 29 min.", "Our DFT code, r²SCAN relaxation in a fixed cell, 8 runs (cell with vacuum): from 31 s (30 atoms, 16 k-points, 5 steps) to 3.7 min (66 atoms, 24 k-points, 4 steps) on 16 vCPUs (AMD EPYC), summing to 11 min.", "Our DFT code, r²SCAN single point with band energies (42 atoms, 25 k-points, bands at 16 k-points, cell with vacuum): 44 s on 16 vCPUs (AMD EPYC).", "Our DFT code, r²SCAN single point with band energies (3 atoms, 6×6×6 k-mesh, bands at 1 k-point): 5 s on 4 vCPUs (AMD EPYC).", "Our DFT code, HSE06 single point, 3 runs: from 9 s (3 atoms, 6×6×6 k-mesh) to 21 min (21 atoms, 20 k-points, cell with vacuum) on 16 vCPUs (AMD EPYC), summing to 34 min.", "Our DFT code, HSE06 single point (48 atoms, 10 k-points, cell with vacuum): 76 min on 32 vCPUs (AMD EPYC).", "Together these used 62 vCPU-hours.", "These runs were for 6 cuts of its faces together."]}}